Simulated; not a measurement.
{"formula": "Cs4RhO5", "space_group": "I4", "property": "relaxed structure and formation energy", "method": {"name": "r²SCAN", "program": "dft", "known_error": "On oxides and halides in our tests, it missed measured formation enthalpies by 0.07 eV per atom and volumes by 1% on average. Its competing phases and elements may have used any of our builds. Put on one zero, their energies agreed within 0.13 meV per atom in nine of ten, but about one magnetic run in fifty ended in another state."}, "notes": ["A learned potential took the relaxation's first steps, and DFT finished it. No distortion of lower symmetry was looked for, except any that an order of spins or orbitals brings, so the crystal may be unstable against one.", "The hull is built from a list of measured and predicted phases of these elements, in the same method. Most of those were relaxed by a learned potential and then loosely by DFT, which in a few left the potential's cell as it was.", "In our tests the cohesive energies of 22 transition metals missed by 0.4 eV per atom on average, and a compound carries its elements' errors in proportion.", "A label such as O1 counts that element's sites, in the structure's order.", "The formation energy is relative to bcc Cs, fcc Rh and O₂ molecules.", "Our list of phases has no other structure of this formula, so none was compared.", "Its gap is called direct or indirect in the zone of the magnetic cell, which is twice as large as the crystal's primitive cell and folds its bands.", "The calculation leaves out spin–orbit coupling, which is strong on Rh, and can change or remove the moments, and with them the order and any gap.", "r²SCAN can choose the wrong magnetic order, or give one to a crystal that really has none."], "caution": "Some of these results are doubtful; see the notes after them.", "structure": {"cell": {"a": 8.834, "c": 5.884}, "sites": [["Cs", "8c", 0.105, 0.2986, 0], ["Rh", "2a", 0, 0, 0.4517], ["O", "2a", 0, 0, 0.1401], ["O", "8c", 0.0686, 0.2027, 0.5027]], "relaxed_in": "r²SCAN", "before_relaxation": {"source": "a calculated one from the Alexandria database", "space_group": "I4", "cell": {"a": 8.96, "c": 6.035}, "sites": [["Cs", "8c", 0.1108, 0.2961, 0], ["Rh", "2a", 0, 0, 0.4503], ["O", "2a", 0, 0, 0.1407], ["O", "8c", 0.0668, 0.2045, 0.5021]]}}, "values": {"formation_energy_eV_per_atom": -1.205, "energy_above_hull_meV_per_atom": 26, "cohesive_energy_eV_per_atom": 3.44, "band_gap_eV": 1.16, "gap_is_direct": false, "least_direct_gap_eV": 1.2, "density_g_per_cm3": 5.17, "volume_Å3_per_atom": 22.96, "magnetic_order": "antiferromagnetic", "kind_of_order_is_decided_in_this_method": true, "net_moment_μB_per_formula_unit": 0.0, "dimensions_of_bonding": 3, "is_polar": true, "nearest_neighbours_Å": {"Rh–O": 1.83, "Cs–O": 2.88}, "neighbours": {"Cs": "6 O (5 at 2.88 to 3.09 and 1 at 3.74 Å) [5 more O at 4.45 to 4.50 Å]", "Rh": "5 O (1 at 1.83 and 4 at 1.91 Å) [RhO₅ square pyramid]", "O1": "1 Rh at 1.83 Å and 4 Cs at 2.92 Å", "O2": "1 Rh at 1.91 Å and 5 Cs (4 at 2.88 to 3.09 and 1 at 3.74 Å)"}, "shortest_distances_of_other_pairs_Å": {"Cs–Rh": 3.86, "Cs–Cs": 3.95}, "lowest_mixture_of_other_formulas": [{"formula": "Cs7Rh3O12", "space_group": "R-3", "share_of_atoms": 0.44, "formation_energy_eV_per_atom": -1.234, "structure_is_from": "our own calculations"}, {"formula": "Cs4RhO4", "space_group": "C2/m", "share_of_atoms": 0.36, "formation_energy_eV_per_atom": -1.277, "structure_is_by_analogy": true}, {"formula": "Cs2O2", "space_group": "Immm", "share_of_atoms": 0.2, "formation_energy_eV_per_atom": -1.144, "structure_is_from": "the Materials Project"}], "energy_above_that_mixture_meV_per_atom": 26}, "notes_on_the_results": {"notes": ["The relaxed crystal is itself among the listed phases, one from Alexandria.", "Without a U, the gap in r²SCAN of a compound with moments on an open d shell can be several times too narrow."]}, "run_times": {"relaxation_and_ground_state": ["The learned potential PET-MAD, first guess at the structure, which DFT may not use (10 atoms): 17 s on 4 vCPUs (AMD EPYC).", "r²SCAN single point, 8 runs: from 7 s (10 atoms, 45 k-points, light settings) to 43 s (10 atoms, 180 k-points, spin-polarised) on 4 vCPUs (Intel Xeon), summing to 3.0 min.", "r²SCAN single point, 2 runs (20 atoms, spin-polarised): 24 s (32 k-points, light settings) and 24 s (90 k-points) on 16 vCPUs (Intel Xeon).", "r²SCAN relaxation (10 atoms, 96 k-points, spin-polarised, 7 steps): 9 s on 16 vCPUs (AMD EPYC).", "r²SCAN single point with band energies, 2 runs (20 atoms, 90 k-points, spin-polarised): 15 s (bands at 28 k-points) and 75 s (bands at 76 k-points) on 16 vCPUs.", "Together these used 52 vCPU-minutes."]}}